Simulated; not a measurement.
{"title": "GaCl₂* → GaCl* + Cl*, at the two atoms of one dimer (Si–GaCl₂ and Si–Cl) on Si(001)-2×1", "sort": "decomposition of an adsorbed fragment", "process": "epitaxy on Si from the vapour, or its doping, pretreatment or contamination", "equation": "GaCl₂* → GaCl* + Cl*", "surface": "Si(001)-2×1: rows of dimers, eight to a cell. It is clean but for the reacting site. The site is the two atoms of one dimer (Si and Si), of which the first bears GaCl₂ and the second Cl. In the equation, * marks a group on the surface.", "series": [{"series": "decomposition of an adsorbed fragment, as the reaction changes (crystal: Si; face: (001)-2×1; cover of the other sites: none; site: the two atoms of one dimer; other atom's group: Cl)", "what_changes": "the reaction", "here": "GaCl₂* → GaCl* + Cl*, at the two atoms of one dimer (Si–GaCl₂ and Si–Cl)"}, {"series": "decomposition of an adsorbed fragment, as the crystal changes (reaction: GaCl₂* → GaCl* + Cl*; face: (001)-2×1; cover of the other sites: none; site: the two atoms of one dimer; other atom's group: Cl)", "what_changes": "the crystal", "here": "Si, at the two atoms of one dimer (Si–GaCl₂ and Si–Cl)"}, {"series": "decomposition of an adsorbed fragment, as the crystal changes (reaction: GaCl₂* → GaCl* + Cl*; face: (001)-2×1; cover of the other sites: none; other atom's group: Cl; strain: that of growth on Si; at the two atoms of one dimer (Si–GaCl₂ and Si–Cl))", "what_changes": "the crystal", "here": "Si"}, {"series": "decomposition of an adsorbed fragment, as the site changes (reaction: GaCl₂* → GaCl* + Cl*; crystal: Si; face: (001)-2×1; cover of the other sites: none; other atom's group: Cl)", "what_changes": "the site", "here": "at the two atoms of one dimer (Si–GaCl₂ and Si–Cl)"}, {"series": "decomposition of an adsorbed fragment, as the top layers change (reaction: GaCl₂* → GaCl* + Cl*; crystal: Si; face: (001)-2×1; cover of the other sites: none; site: the two atoms of one dimer; other atom's group: Cl)", "what_changes": "the top layers", "here": "the crystal's own, at the two atoms of one dimer (Si–GaCl₂ and Si–Cl)"}], "method": {"slab": "The slab has 7 atomic layers, and was built at the bulk's r²SCAN+rVV10 lattice constants. Its lowest two layers are held, as is the underside's ending of H. The top's reconstruction and cover were chosen, and weren't tested against others. For this record DFT relaxed all but the 64 held atoms of the slab's 148 (GaSi₁₁₂H₃₂Cl₃), in a periodic cell of 15.37 by 15.37 Å at 90° (2.36 nm²) that is 25 Å high.", "dft": "Plane-wave PAW DFT in our DFT code, with a cutoff of 510 eV (around which the plane waves fade out), the single k-point (0.25, 0.25), Gaussian smearing of 0.02 eV and a dipole correction. Structures were converged on r²SCAN+rVV10's own forces, to 0.03 eV/Å unless a doubt says otherwise, by our optimiser, in which a learned potential only chooses the next point. Each energy is then a single point with a search for lower electronic states, magnetic ones included. The values in HSE06-D3(BJ), rev-vdW-DF2 and RPBE are such single points on r²SCAN+rVV10's structures, and not those methods' own minima or saddles. RPBE has no dispersion term, so can put a state that dispersion binds, as it does a large adsorbed molecule, far too high.", "search": "Paths were searched with the potential PET-MAD (PET-MAD-S 1.6, learned from r²SCAN without spin), with D3(BJ) added. From 13 choices of reacting atoms it relaxed 106 poses with the bonds half made, tried to climb from 16 of them to saddles, and drove the bonds from 10 other starts, and found 11 paths, repeats included. The choices were of these sorts: the group's Cl moves to a surface Si atom that is two bonds from its site, and its Ga atom bonds to a surface Si atom that is bonded to its site; the group's Cl moves to a surface Si atom that is two bonds from its site, and its Ga atom bonds to a surface Si atom that is two bonds from its site; the group's Cl moves to a surface Si atom that is two bonds from its site, and its Ga atom bonds to a surface Si atom that is three or more bonds from its site; the group's Cl moves to a surface Si atom that is three or more bonds from its site, and its Ga atom bonds to a surface Si atom that is bonded to its site; the group's Cl moves to a surface Si atom that is three or more bonds from its site, and its Ga atom bonds to a surface Si atom that is two bonds from its site; the group's Cl moves to a surface Si atom that is three or more bonds from its site, and its Ga atom bonds to a surface Si atom that is three or more bonds from its site. 4 of the lowest paths were then tried in DFT. The record gives one that runs downhill from the gas if there is one, and otherwise the lowest, preferring those without side reactions. Each saddle has a negative curvature in DFT, and was followed down on both sides. A lower path, or another reaction altogether, may exist.", "zero_point_terms": "They are harmonic, from the vibrations of 12 atoms at and around the reacting bonds, with all the others held. Each is for r²SCAN+rVV10's own states, and needn't suit a method whose value is between others. ", "warnings": "The optimiser's points go through the program's interface for dynamics, which can warn of a trajectory's energy whenever the search jumps to an unrelated structure. A real change of electronic state at a given structure shows against its single point, and is then listed as a doubt."}, "known_errors": ["This sort of step missed our check against measurements. Against a barrier that we estimated from the measured lifetime of SiH₃ on Si(001) and an assumed prefactor, with zero-point terms added and the lowest of our mechanisms, r²SCAN+rVV10 was 0.34 eV too low (36% of its size). On the same structures the error was 0.34 eV (37%) in HSE06-D3(BJ), 0.53 eV (56%) in rev-vdW-DF2, 0.40 eV (43%) in RPBE.", "In 94 random steps of this kind, a second search with two to four times the tries found a path more than 0.1 eV lower, or one with no barrier, in 6, where barriers averaged 1.0 eV. Six slower ones hadn't ended, and neither search can find a mechanism that wasn't among its routes.", "On our structures, mostly of non-metals, VASP's single points repeated 133 of r²SCAN+rVV10's barriers to 0.008 eV on average (1% of their mean size), and 159 reaction energies to 0.012 eV (1%). A finer k-mesh moved such values by under 0.01 eV on average (under 1%), and by 0.17 eV at most.", "Energies are electronic ones, extrapolated to no smearing, with no zero-point, thermal or entropy terms and no spin–orbit coupling. They hold for this slab and coverage, and the slab's size wasn't varied for this case."], "doubts": ["Some of these results are doubtful; see the notes after them."], "reacting_bonds": {"site_and_mechanism": "the group's Cl moves to a surface Si atom that is three or more bonds from its site, and its Ga atom bonds to a surface Si atom that is two bonds from its site", "bonds_to_form": ["Cl147–Si10", "Ga146–Si7"], "bonds_to_break": ["Ga146–Cl147"]}, "outcome": "Two saddles were found on the path.", "values": [{"quantity": "barrier", "definition": "The energy of saddle 1 less that of the surface before the step. It's the path's largest rise from a minimum to a later saddle. The path itself starts 0.21 eV above the latter, and no barrier between those two was calculated. In HSE06-D3(BJ) and RPBE, another of the path's saddles or minima gives a larger value, which is the one given.", "eV": null}, {"quantity": "reverse barrier", "definition": "The energy of saddle 1 less that of the path's end. It's the largest such rise on the way back from the path's end. In HSE06-D3(BJ) and RPBE, another of the path's saddles or minima gives a larger value, which is the one given.", "eV": {"r²SCAN+rVV10": 0.85, "HSE06-D3(BJ)": 0.76, "rev-vdW-DF2": 0.52, "RPBE": 0.6}, "agreement": "The slab's 3 methods with dispersion span 0.33 eV, or 39% of r²SCAN+rVV10's value.", "zero_point_term_to_add_eV": {"r²SCAN+rVV10": -0.03}}, {"quantity": "reaction energy", "definition": "The energy of the path's end less that of the surface before the step. It's negative where the step releases energy. The product is the minimum in which this path ends, relaxed again from a start with unpaired spins, and may not be the lowest.", "eV": {"r²SCAN+rVV10": -0.63, "HSE06-D3(BJ)": -0.5, "rev-vdW-DF2": -0.3, "RPBE": -0.48}, "agreement": "The slab's 3 methods with dispersion agree on the sign, and span 0.33 eV, or 52% of r²SCAN+rVV10's value. RPBE, without dispersion, has the same sign as r²SCAN+rVV10.", "zero_point_term_to_add_eV": {"r²SCAN+rVV10": 0.03}}, {"quantity": "reaction energy to the lowest product found", "definition": "The same equation's energy, to the lowest product of a separate search over sites and conformers, which a learned potential proposed and DFT relaxed. No path to that product was calculated. This case's series take this value. Its route or site, before it relaxed: the group's Cl moves to a surface Si atom that is three or more bonds from its site, and its Ga atom bonds to a surface Si atom that is two bonds from its site. In it Si7 is bonded to Si23, Si19, Si8 and Ga146; Si8 is bonded to Cl147, Si24, Si20 and Si7; Ga146 is bonded to Cl148, Si11, Si7 and Si23; Cl147 is bonded to Si8.", "eV": {"r²SCAN+rVV10": -0.91, "HSE06-D3(BJ)": -0.84, "rev-vdW-DF2": -0.79, "RPBE": -0.8}, "agreement": "The slab's 3 methods with dispersion agree on the sign, and span 0.12 eV, or 13% of r²SCAN+rVV10's value. RPBE, without dispersion, has the same sign as r²SCAN+rVV10."}], "rate_constants": {"about": "log₁₀ of rates in s⁻¹ over one saddle at one site, by harmonic transition-state theory. Each takes its method's energies, and r²SCAN+rVV10's quantum vibrations of the atoms that the zero-point terms cover, with those under 50 cm⁻¹ raised to that. The spread is that of the methods with dispersion. It isn't the whole error, since tunnelling, other paths, anharmonic motion and the other atoms' entropy are left out. None is given where a barrier is too low for the theory, or from a molecule that the method binds by under 3kT. They haven't been checked against measurements, and aren't rates of growth or etching.", "tables": [{"of": "Backwards from the path's end over saddle 1. In RPBE another saddle or minimum gives a larger rise, so there the step is probably slower.", "rates": [{"celsius": 400, "log10_per_second": {"r²SCAN+rVV10": 6.6, "HSE06-D3(BJ)": 7.4, "rev-vdW-DF2": 9.0, "RPBE": 8.8}, "spread_in_decades": 2.4}, {"celsius": 600, "log10_per_second": {"r²SCAN+rVV10": 8.1, "HSE06-D3(BJ)": 8.7, "rev-vdW-DF2": 9.9, "RPBE": 9.7}, "spread_in_decades": 1.8}, {"celsius": 800, "log10_per_second": {"r²SCAN+rVV10": 9.0, "HSE06-D3(BJ)": 9.5, "rev-vdW-DF2": 10.5, "RPBE": 10.3}, "spread_in_decades": 1.5}, {"celsius": 1000, "log10_per_second": {"r²SCAN+rVV10": 9.6, "HSE06-D3(BJ)": 10.0, "rev-vdW-DF2": 10.9, "RPBE": 10.7}, "spread_in_decades": 1.3}]}]}, "notes": ["Where two minima follow each other on the path, the saddle between them wasn't located. They can differ in conformation or in bonding.", "HSE06-D3(BJ)'s values are less sure, since the program warned of the surface before the step, saddle 1, saddle 2 and the path's end (dispersion reference change)."], "states": {"about": "All of these are r²SCAN+rVV10's, unless a key names another method. An atom's number is its place in the cell, and a bonded neighbour is any atom within about 1.3 times the sum of the covalent radii, which at a saddle can be a mere contact. Energies count from the surface before the step, with any arriving gas far away. An imaginary wavenumber is from DFT's curvature along a direction that the optimiser's model gave, so its size is a lower limit. Bader's charges are left out where their basins were doubtful, and on a slab with covalent bonds between like atoms, where their signs can mislead. Löwdin's are on another scale, and are too positive by the electrons that their orbitals miss, as their mean shows. Atoms' moments are Hirshfeld's. A slab's gap and edges are those of the whole thin slab at its k-points, surface states and underside included, so they aren't the material's own. Those points omit Γ, so they can overstate even the slab's gap, and serve only to compare states. The dipole is the whole cell's, and is positive where its positive end is on top.", "in_order": [{"state": "the surface before the step", "is": "a minimum", "energy_eV": 0.0, "lengths_Å": {"Cl147–Si10": 3.85, "Ga146–Si7": 5.47, "Ga146–Cl147": 2.13}, "bonded_neighbours_Å": {"Si7": "Si8 2.31, Si19 2.33, Si23 2.34", "Si10": "Si22 2.33, Si26 2.33, Si9 2.34", "Ga146": "Cl147 2.13, Cl148 2.37, Si11 2.35", "Cl147": "Ga146 2.13"}, "loewdin_charges_e": {"Si7": 0.22, "Si10": 0.24, "Ga146": 0.53, "Cl147": -0.2, "mean of all atoms": 0.04}, "gap_eV": {"r²SCAN+rVV10": 0.62, "HSE06-D3(BJ)": 1.0}, "band_edges_from_the_vacuum_eV": {"r²SCAN+rVV10": {"highest_filled": -5.29, "lowest_empty": -4.66}, "HSE06-D3(BJ)": {"highest_filled": -5.46, "lowest_empty": -4.45}}, "dipole_e_Å": -0.27}, {"state": "the path's start", "is": "a minimum", "energy_eV": 0.21, "lengths_Å": {"Cl147–Si10": 3.2, "Ga146–Si7": 4.9, "Ga146–Cl147": 2.18}, "other_bonds_since_the_reactants": "Si15–Cl148 parted"}, {"state": "intermediate 1", "is": "a minimum", "energy_eV": 0.21, "lengths_Å": {"Cl147–Si10": 3.2, "Ga146–Si7": 4.73, "Ga146–Cl147": 2.18}, "other_bonds_since_the_reactants": "Si15–Cl148 parted"}, {"state": "saddle 1", "is": "a saddle", "energy_eV": 0.22, "lengths_Å": {"Cl147–Si10": 2.77, "Ga146–Si7": 4.81, "Ga146–Cl147": 2.24}, "angles_deg": {"Ga146–Cl147–Si10": 134, "Cl147–Ga146–Si7": 110}, "imaginary_wavenumber_per_cm": 40, "bonded_neighbours_Å": {"Si7": "Si8 2.32, Si19 2.33, Si23 2.34", "Si10": "Si22 2.33, Si26 2.33, Si9 2.40", "Ga146": "Cl148 2.12, Cl147 2.24, Si11 2.37", "Cl147": "Ga146 2.24"}, "loewdin_charges_e": {"Si7": 0.22, "Si10": 0.28, "Ga146": 0.57, "Cl147": -0.21, "mean of all atoms": 0.04}, "gap_eV": {"r²SCAN+rVV10": 0.65, "HSE06-D3(BJ)": 1.02}, "dipole_e_Å": -0.55, "other_bonds_since_the_reactants": "Si15–Cl148 parted"}, {"state": "intermediate 2", "is": "a minimum", "energy_eV": 0.19, "lengths_Å": {"Cl147–Si10": 2.39, "Ga146–Si7": 4.72, "Ga146–Cl147": 2.36}, "other_bonds_since_the_reactants": "Si15–Cl148 parted"}, {"state": "intermediate 3", "is": "a minimum", "energy_eV": 0.17, "lengths_Å": {"Cl147–Si10": 2.35, "Ga146–Si7": 4.13, "Ga146–Cl147": 2.4}, "other_bonds_since_the_reactants": "Si15–Cl148 parted"}, {"state": "saddle 2", "is": "a saddle", "energy_eV": 0.21, "lengths_Å": {"Cl147–Si10": 2.26, "Ga146–Si7": 3.42, "Ga146–Cl147": 2.59}, "angles_deg": {"Ga146–Cl147–Si10": 129, "Cl147–Ga146–Si7": 120}, "imaginary_wavenumber_per_cm": 60, "bonded_neighbours_Å": {"Si7": "Si8 2.34, Si23 2.37, Si19 2.42", "Si10": "Cl147 2.26, Si22 2.34, Si26 2.35, Si9 2.48", "Ga146": "Cl148 2.12, Cl147 2.59, Si11 2.40", "Cl147": "Si10 2.26, Ga146 2.59"}, "loewdin_charges_e": {"Si7": -0.13, "Si10": 0.3, "Ga146": 0.5, "Cl147": -0.16, "mean of all atoms": 0.04}, "gap_eV": {"r²SCAN+rVV10": 0.58, "HSE06-D3(BJ)": 0.94}, "dipole_e_Å": -0.46, "other_bonds_since_the_reactants": "Si15–Cl148 parted"}, {"state": "the path's end", "is": "a minimum", "energy_eV": -0.63, "lengths_Å": {"Cl147–Si10": 2.07, "Ga146–Si7": 2.48, "Ga146–Cl147": 4.29}, "bonded_neighbours_Å": {"Si7": "Si23 2.36, Si8 2.39, Si19 2.40, Ga146 2.48", "Si10": "Cl147 2.07, Si26 2.35, Si22 2.36, Si9 2.41", "Ga146": "Cl148 2.14, Si7 2.48, Si11 2.48", "Cl147": "Si10 2.07"}, "loewdin_charges_e": {"Si7": -0.02, "Si10": 0.38, "Ga146": 0.38, "Cl147": -0.22, "mean of all atoms": 0.04}, "moments_muB": {"cell": 0.0, "Si8": 0.58, "Si9": -0.57}, "gap_eV": {"r²SCAN+rVV10": 0.74, "HSE06-D3(BJ)": 1.09}, "dipole_e_Å": -0.58, "other_bonds_since_the_reactants": "Si15–Cl148 parted"}]}, "structures": {"about": "Positions in Å of the reacting groups and the atoms that hold them, with the vacuum along +z. The slab is periodic in its plane, so two bonded atoms may be printed a cell apart. The minima and saddles are r²SCAN+rVV10's.", "the path's start": "Si7 8.73 3.81 14.53; Si8 10.94 3.86 15.22; Si9 0.65 7.69 15.30; Si10 2.90 7.69 14.58; Si11 8.47 7.69 14.95; Si19 7.79 1.80 13.81; Si22 3.73 5.66 13.79; Si23 7.78 5.79 13.73; Si26 3.73 9.72 13.79; Ga146 7.27 7.80 16.98; Cl147 5.10 7.57 16.89; Cl148 7.91 8.19 18.97", "saddle 1": "Si7 8.72 3.81 14.53; Si8 10.93 3.86 15.24; Si9 0.70 7.69 15.34; Si10 3.01 7.69 14.65; Si11 8.41 7.69 14.92; Si19 7.79 1.80 13.81; Si22 3.73 5.66 13.77; Si23 7.77 5.78 13.71; Si26 3.73 9.72 13.77; Ga146 7.05 7.66 16.87; Cl147 4.81 7.69 16.75; Cl148 7.51 7.57 18.94", "saddle 2": "Si7 8.15 3.96 15.17; Si8 10.40 3.88 14.56; Si9 0.77 7.67 15.39; Si10 3.19 7.65 14.83; Si11 8.32 7.63 14.83; Si19 7.76 1.96 13.86; Si22 3.73 5.66 13.73; Si23 7.80 5.70 13.60; Si26 3.73 9.68 13.78; Ga146 7.07 6.81 16.71; Cl147 4.57 7.49 16.62; Cl148 6.98 6.28 18.75", "the path's end": "Si7 8.37 3.97 14.98; Si8 10.76 3.90 14.92; Si9 0.81 7.69 14.95; Si10 3.22 7.69 14.94; Si11 8.41 7.52 15.01; Si19 7.79 1.90 13.90; Si22 3.76 5.70 13.78; Si23 7.84 5.77 13.54; Si26 3.72 9.68 13.79; Ga146 7.82 5.74 16.62; Cl147 4.00 7.69 16.86; Cl148 6.71 5.70 18.45"}, "notes_on_the_results": {"doubts": ["A further relaxation, which began with an unpaired electron on each lone dangling bond, lowered the path's end by 0.36 eV in r²SCAN+rVV10, and the values use that form. The way to it wasn't calculated, and any other state with two such bonds may be too high by about as much.", "As relaxed, the surface differs from the surface as it was built and described: it has gained 1 Si–Cl bond.", "As the surface before the step was relaxed, Si15–Cl148 formed, so it may differ from its description.", "The program warned of the lowest product in HSE06-D3(BJ) (dispersion reference change).", "By the path's start, Si15–Cl148 parted too. The equation doesn't show that, and the energies include it.", "Another proposed path, which might be lower, came to nothing in DFT. A fragment took another site first."]}, "run_times": ["relaxations with the learned potential PET-MAD and D3(BJ) (148 atoms): 73 s on 8 vCPUs (AMD EPYC).", "r²SCAN+rVV10 relaxation in our DFT code, with the learned potential PET-MAD choosing the steps, 13 runs (148 to 150 atoms): 60 to 717 s each on 16 vCPUs (AMD EPYC, Intel Xeon).", "r²SCAN+rVV10 single point in our DFT code, with a search for lower electronic states, 19 runs (148 atoms): 152 to 691 s each on 16 vCPUs (AMD EPYC, Intel Xeon).", "search for the step's paths with the learned potential PET-MAD and D3(BJ) (148 atoms): 2,008 s on 16 vCPUs (Intel Xeon).", "r²SCAN+rVV10 search for saddles and their ends in our DFT code, with the learned potential PET-MAD choosing the steps (148 atoms): 8,940 s on 16 vCPUs (Intel Xeon).", "rev-vdW-DF2 single point in our DFT code, with a search for lower electronic states, 2 runs (148 atoms): 118 to 166 s each on 16 vCPUs (Intel Xeon).", "RPBE single point in our DFT code, with a search for lower electronic states, 2 runs (148 atoms): 53 to 130 s each on 16 vCPUs (AMD EPYC, Intel Xeon).", "HSE06-D3(BJ) single point in our DFT code, with a search for lower electronic states (148 atoms): 32 s on one H100.", "rev-vdW-DF2 single points on 3 structures in our DFT code, with a search for lower electronic states (148 atoms): 326 s on 16 vCPUs (AMD EPYC).", "RPBE single points on 3 structures in our DFT code, with a search for lower electronic states (148 atoms): 312 s on 16 vCPUs (Intel Xeon).", "HSE06-D3(BJ) single points on 3 structures in our DFT code, with a search for lower electronic states (148 atoms): 63 s on one H100.", "r²SCAN+rVV10 force constants by finite differences in our DFT code, 4 runs (148 atoms): 749 to 4,990 s each on 16 vCPUs (AMD EPYC).", "search for the lowest product with the learned potential PET-MAD and D3(BJ) (148 atoms): 644 s on 16 vCPUs (AMD EPYC).", "HSE06-D3(BJ) single point in our DFT code, with a search for lower electronic states (148 atoms): 598 s on 16 vCPUs (AMD EPYC)."]}